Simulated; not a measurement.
{"formula": "Y2Pt3Si5", "space_group": "Ibam", "property": "relaxed structure and formation energy", "method": {"name": "r²SCAN", "program": "dft", "known_error": "On alloys and other crystals with few anions or none in our tests, it missed measured formation enthalpies by 0.05 eV per atom and volumes by 1.5% on average. Its competing phases and elements may have used any of our builds. Put on one zero, their energies agreed within 0.13 meV per atom in nine of ten, but about one magnetic run in fifty ended in another state."}, "notes": ["A learned potential took the relaxation's first steps, and DFT finished it. No distortion of lower symmetry was looked for, except any that an order of spins or orbitals brings, so the crystal may be unstable against one.", "The values with spin–orbit coupling rest on a further run, with no atom moved. All the others leave it out.", "The hull is built from a list of measured and predicted phases of these elements, in the same method. Most of those were relaxed by a learned potential and then loosely by DFT, which in a few left the potential's cell as it was.", "In our tests the cohesive energies of 22 transition metals missed by 0.4 eV per atom on average, and a compound carries its elements' errors in proportion.", "The states at the Fermi level are averaged over about 0.1 eV.", "A label such as Pt1 counts that element's sites, in the structure's order.", "The formation energy is relative to hcp Y (ferromagnetic in r²SCAN, unlike the real metal; the moments lower that metal by about 40 meV per Y atom), fcc Pt and diamond Si.", "Our list of phases has no other structure of this formula, so none was compared."], "values": {"formation_energy_eV_per_atom": -1.024, "energy_above_hull_meV_per_atom": 0, "cohesive_energy_eV_per_atom": 5.89, "band_gap_eV": 0.0, "states_at_fermi_level_per_eV_per_atom": 0.23, "unenhanced_sommerfeld_coefficient_mJ_per_K2_per_mol_of_atoms": 0.55, "density_g_per_cm3": 8.84, "volume_Å3_per_atom": 16.97, "magnetic_order": "none", "formation_energy_with_spin_orbit_eV_per_atom": -1.018, "band_gap_with_spin_orbit_eV": 0.0, "states_at_fermi_level_with_spin_orbit_per_eV_per_atom": 0.23, "dimensions_of_bonding": 3, "is_polar": false, "nearest_neighbours_Å": {"Pt–Si": 2.37, "Y–Si": 2.99}, "neighbours": {"Y": "10 Si at 2.99 to 3.28 Å and 7 Pt at 3.07 to 3.43 Å", "Pt1": "6 Si (4 at 2.48 and 2 at 2.59 Å), 2 Pt at 3.01 Å and 4 Y at 3.41 Å", "Pt2": "5 Si (1 at 2.37, 2 at 2.42 and 2 at 2.44 Å) and 4 Y (1 at 3.07, 2 at 3.22 and 1 at 3.23 Å)", "Si1": "4 Pt at 2.44 Å, 4 Si (2 at 3.01 and 2 at 3.07 Å) and 4 Y at 3.11 Å", "Si2": "3 Pt (2 at 2.42 and 1 at 2.59 Å), 2 Si at 2.49 Å and 4 Y (2 at 3.18 and 2 at 3.28 Å) [3 more Si at 3.01 to 3.07 Å]", "Si3": "3 Pt (1 at 2.37 and 2 at 2.48 Å), 2 Si at 2.49 Å and 4 Y (1 at 2.99, 1 at 3.03 and 2 at 3.24 Å)"}, "lowest_mixture_of_other_formulas": [{"formula": "Y3Pt4Si6", "space_group": "P2_1/m", "share_of_atoms": 0.65, "formation_energy_eV_per_atom": -1.1, "structure_is_by_analogy": true}, {"formula": "YPt2Si2", "space_group": "P4/nmm", "share_of_atoms": 0.25, "formation_energy_eV_per_atom": -1.167, "structure_is_from": "the Materials Project"}, {"formula": "Si", "share_of_atoms": 0.1}], "energy_above_that_mixture_meV_per_atom": -17}, "structure": {"cell": {"a": 9.968, "b": 11.325, "c": 6.015}, "sites": [["Y", "8j", 0.2301, 0.371, 0], ["Pt", "4a", 0, 0, 0.25], ["Pt", "8j", 0.114, 0.6368, 0], ["Si", "4b", 0.5, 0, 0.25], ["Si", "8g", 0, 0.2291, 0.25], ["Si", "8j", 0.15, 0.1133, 0]], "relaxed_in": "r²SCAN", "before_relaxation": {"source": "a calculated one from the Alexandria database", "space_group": "Ibam", "cell": {"a": 9.995, "b": 11.384, "c": 6.057}, "sites": [["Y", "8j", 0.2297, 0.371, 0], ["Pt", "4a", 0, 0, 0.25], ["Pt", "8j", 0.113, 0.6369, 0], ["Si", "4b", 0.5, 0, 0.25], ["Si", "8g", 0, 0.2284, 0.25], ["Si", "8j", 0.1508, 0.1134, 0]]}}, "notes_on_the_results": {"notes": ["The relaxed crystal is itself among the listed phases, one built by analogy with a form of Sm₂Pt₃Si₅.", "No lower state came from starting with parallel spins.", "Its electrons could fill whole bands, but these overlap the next by at least 0.73 eV."]}, "run_times": {"relaxation_and_ground_state": ["The learned potential PET-MAD, first guess at the structure, which DFT may not use (20 atoms): 10 s on 4 vCPUs (Intel Xeon).", "r²SCAN single point, 2 runs (20 atoms): 13 s (96 k-points, light settings) and 21 s (32 k-points, spin-polarised) on 4 vCPUs.", "r²SCAN single point, 3 runs (20 atoms): from 11 s (96 k-points, spin-polarised, light settings) to 13 s (288 k-points) on 16 vCPUs (AMD EPYC), summing to 37 s.", "r²SCAN relaxation (20 atoms, 144 k-points, 6 steps): 15 s on 16 vCPUs (AMD EPYC).", "r²SCAN single point with band energies (20 atoms, 144 k-points, bands at 139 k-points): 17 s on 16 vCPUs (AMD EPYC).", "r²SCAN single point with density of states (20 atoms, 75 k-points, 600-point k-mesh for the density of states): 12 s on 16 vCPUs (AMD EPYC).", "r²SCAN+SOC single point with density of states (20 atoms, 75 k-points, 600-point k-mesh for the density of states): 48 s on 16 vCPUs (AMD EPYC).", "Together these used 37 vCPU-minutes."]}}